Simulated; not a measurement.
{"formula": "ZrPTe", "space_group": "Immm", "property": "optical response and colour of a metal", "method": {"name": "r²SCAN", "program": "dft", "known_error": "In our tests on 21 metals, its reflectance near 633 nm missed the measured one by 4 percentage points in the median, but by 19 to 28 in copper, TiN and AuAl₂, and in an earlier test by 38 in VN."}, "notes": ["The spectrum is that of independent particles, without local fields or spin–orbit coupling. The free electrons' damping isn't calculated, but taken as 0.1 eV. The transitions between bands are smeared by 0.1 eV, and their lifetimes, which would smooth peaks and dips, are left out.", "A reflectance is a flat surface's at normal incidence, and the colour is that of its mirror reflection in daylight. They and ε are means over polarisations. The film is free-standing and has that mean ε, and the sunlight is AM1.5G. The sphere is far smaller than the wavelength, and a value for a range is a mean over photon energy. The dip is the lowest clear local minimum from 390 to 750 nm, and its place is only rough."], "caution": "Some of these results are doubtful; see the notes after them.", "structure": {"cell": {"a": 3.687, "b": 5.722, "c": 13.287}, "sites": [["Zr", "4i", 0, 0, 0.3772], ["P", "4g", 0, 0.3063, 0], ["Te", "4j", 0.5, 0, 0.2013]], "relaxed_in": "r²SCAN", "starting_structure": "a calculated one from the Alexandria database"}, "values": {"unscreened_plasma_energy_of_free_electrons_eV": null, "polarisation_of_plasmon_and_onset": "none, as they are those of the mean ε", "lowest_plasmon_eV": null, "interband_onset_eV": null, "reflectance_percent": {"450 nm": 41, "550 nm": 39, "633 nm": 42, "650 nm": 42}, "permittivity_at_633_nm": {"ε1": 11, "ε2": 11}, "dip_in_reflectance": {"wavelength_nm": 540, "reflectance_percent": 39}, "interband_ε2": {"0.5 eV": 24, "0.75 eV": 16, "1 eV": 16, "1.25 eV": 14, "1.5 eV": 10, "2 eV": 11, "3 eV": 14, "5 eV": 9.5}, "colour_CIELAB": {"L*": 69, "a*": 2, "b*": -1, "C*": 3}, "sunlight_absorbed_by_an_opaque_piece_percent": 58, "daylight_through_a_10_nm_film_percent": 36, "width_of_hyperbolic_range_eV": 0.0, "absorption_of_a_small_sphere_in_water_um2_per_um3": {"400 to 700 nm": 9.0, "700 to 1350 nm": 4.2}, "mean_interband_ε2_from_800_to_2500_nm": 15}, "ground_state": {"method": "r²SCAN", "program": "dft", "energy_above_hull_meV_per_atom": 19, "magnetic_order": "none"}, "notes_on_the_results": {"notes": ["In this method it is a semimetal, whose few free carriers depend on how the Fermi level is smeared. Their plasma energy comes out about 0.9 eV (0.9 along a, 0.8 along b and 0.8 along c), which is too rough to count as a value, and the plasmon gets none either.", "Up to 8 eV, the mean ε₂ of the transitions between bands has a local peak of 19 at 3.4 eV. It is already over 1 at 0.3 eV, the lowest energy that is looked at, so no onset is given.", "At 633 nm, by axis, ε is 2.2 + 16i along a, 19 + 10i along b and 12 + 6.9i along c. Depending on the polarisation, it reflects 48% along a, 43% along b and 35% along c, a contrast of 13 points.", "The absorption of a small sphere of it in water has no strong, clear peak between 0.5 and 5 eV, but rises to 51 μm² per μm³ by 5 eV. The sphere's plasmon needs ε₁ near −3.5 and a small ε₂.", "From 4.93 eV to 5.98 eV, ε₁ is negative for one polarisation and positive for another, and that is the widest of several such stretches. But to count as hyperbolic it has to be larger in size than ε₂ in both, and no such range is 0.05 eV wide. Within that stretch it comes nearest at 5.40 eV, where ε is 1.3 + 8.9i along a, −0.68 + 7.5i along b and −3.1 + 9.6i along c.", "The remaining notes are on the crystal's structure and ground state.", "The ground state's bands, in r²SCAN, touch or overlap only slightly, and that functional can close a real gap."]}, "run_times": {"this_property": ["r²SCAN single point with independent-particle optics (6 atoms, 480 k-points, 240-point k-mesh for the optics, 84 bands, k·p interpolation between the k-points): 45 s on 4 vCPUs (AMD EPYC)."]}}